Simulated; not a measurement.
{"formula": "CuIn2AsTe2", "space_group": "I-4m2", "property": "dielectric response", "method": {"name": "r²SCAN perturbation theory for the field, and r²SCAN+rVV10 finite displacements for the vibrations, at 0 K", "program": "dft", "known_error": "In our tests against measurements, in r²SCAN, electronic permittivities were typically 5% off (81 crystals)."}, "notes": ["The remaining notes are on the crystal's structure and ground state.", "r²SCAN+rVV10 puts Cu's and Ag's filled d levels too high, so such a compound's gap is typically 0.6 to 1.1 eV too narrow, and can close.", "With spin–orbit coupling a gap in r²SCAN+rVV10 is usually too narrow, so it needn't be nearer the real one than the gap without."], "caution": "Some of these results are doubtful; see the notes after them.", "structure": {"cell": {"a": 4.356, "c": 18.505}, "sites": [["Cu", "2a", 0, 0, 0], ["In", "4e", 0, 0, 0.3309], ["As", "2c", 0, 0.5, 0.25], ["Te", "4f", 0, 0.5, 0.5735]], "relaxed_in": "r²SCAN+rVV10", "starting_structure": "a calculated one, made by putting other elements into a structure from the Materials Project or the Crystallography Open Database and relaxing it with the learned potential PET-OMat"}, "values": {"static_permittivity": null, "electronic_permittivity": null, "ionic_permittivity": null, "refractive_index": null, "principal_refractive_indices": null, "birefringence": null, "reflectance_below_the_gap": null, "electronic_polarisability_Å3_per_formula_unit": null, "static_permittivity_tensor": null, "electronic_permittivity_tensor": null, "born_charges_e": null, "infrared_active_frequencies_cm-1": null, "permittivity_that_each_adds": null, "other_optical_frequencies_cm-1": null, "highest_polar_longitudinal_frequency_cm-1": null}, "ground_state": {"method": "r²SCAN+rVV10", "program": "dft", "energy_above_hull_meV_per_atom": 2, "magnetic_order": "none"}, "notes_on_the_results": {"notes": ["The numbers that follow are only as calculated, and are too unsure to count as results. In r²SCAN+rVV10 the least direct gap is only 0.13 eV, which is too small for us to rely on the response to a field.", "Electronic permittivity ε∞, with the ions held: 13.48 in the plane of a and b and 14.05 along c, with a mean of 13.67. Well below the gap and above the vibrations, the mean gives a refractive index of 3.698, and the birefringence is 0.076, with the higher index for a field along c.", "Born charges in e, as means over directions: Cu +0.91, In +2.67, As −2.60, Te −1.83 (principal values −2.45, −1.79 and −1.24).", "Static permittivity, with the ions free and the cell held: 16.1 in the plane of a and b and 15.9 along c, with a mean of 16.1. Of the 2.39 that the ions add to the mean permittivity, 0.80 comes from the vibration at 163 cm⁻¹ (kinetic energy 53% Te and 46% In), 0.70 from that at 211 cm⁻¹ (67% As and 33% In) and 0.40 from that at 211 cm⁻¹ (63% As and 36% In). The lowest vibration that adds 0.1 or more is at 42 cm⁻¹ (39% In, 26% Te, 18% Cu and 18% As), and adds 0.13. The polar vibrations' mean frequency, weighted by what each adds and taken over inverse squares, is 128 cm⁻¹.", "Optical vibrations at Γ, without the longitudinal shift, in cm⁻¹: 42* (×2), 51* (×2), 108, 124*, 156*, 163* (×2), 171* (×2), 187, 211* (×2), 211*. Those marked * are infrared-active. The lowest optical vibration's kinetic energy is 39% In, 26% Te, 18% Cu and 18% As, and the highest one's 63% As and 36% In. With the field that a long polar wave brings, the highest frequency in any direction is 220 cm⁻¹.", "Spin–orbit coupling closes the gap in r²SCAN+rVV10, so these values, which leave it out, may be far off."]}, "run_times": {"this_property": ["r²SCAN+rVV10 finite-difference Γ-point phonons with their ground state (6 atoms, 243 k-points): 4.0 min on 16 vCPUs (AMD EPYC).", "r²SCAN DFPT permittivity and Born charges with their ground state (6 atoms, 243 k-points, 2,592-point k-mesh for the field's response in a reduced basis): 3.1 min on 16 vCPUs (AMD EPYC).", "Together these used 1.9 vCPU-hours."]}}